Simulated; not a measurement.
{"formula": "NdIr2", "space_group": "Fd-3m", "property": "relaxed structure and ground state", "method": {"name": "rev-vdW-DF2", "program": "VASP 6.6.1", "in_general": "The crystal is relaxed with density functional theory in VASP, a plane-wave PAW code, using rev-vdW-DF2, a nonlocal van der Waals functional, with spin. DFT starts from a learned potential's guess (PET-MAD or PET-OMat) where that lies near the starting structure, and from the starting structure too where the guess goes far. A few collinear magnetic orders are tried wherever a moment survives, and the relaxation keeps the starting symmetry unless such an order lowers it. All this is at 0 K, for perfectly ordered crystals, without zero-point energy, spin–orbit coupling or a Hubbard U. VASP gives the energies, forces and stresses, and our own optimiser moves the atoms and the cell, with the stress corrected for the finite cutoff.", "caveats": ["Holding 4f in the core can leave false steps in formation energy against La and Lu, which keep it in the valence. We haven't measured them in rev-vdW-DF2. A frozen 4f shell overstates the lanthanides' contraction. In our r²SCAN tests against measured cells, insulators' volumes were typically 2% too large with Pr or Nd and 1 to 2% too small with Dy to Tm, against 0.5% too large with Y, La or Lu.", "Our PAW files hold the 4f electrons of Nd in the core, as those of a trivalent ion, so its 4f moments and levels are left out unless a method treats that shell by name."]}, "notes": ["Nd is calculated as trivalent, with its 4f electrons held in the core, so their moment and levels are left out.", "Holding 4f in the core can leave false steps in formation energy against La and Lu, which keep it in the valence. We haven't measured them in rev-vdW-DF2. A frozen 4f shell overstates the lanthanides' contraction. In our r²SCAN tests against measured cells, insulators' volumes were typically 2% too large with Pr or Nd and 1 to 2% too small with Dy to Tm, against 0.5% too large with Y, La or Lu."], "values": {"volume_Å3_per_atom": 18.64, "density_g_per_cm3": 15.7, "formation_energy_eV_per_atom": -0.718, "band_gap_eV": 0.0, "magnetic_order_without_4f_moments": "none"}, "structure": {"origin_choice": 2, "cell": {"a": 7.648}, "sites": [["Nd", "8a", 0.125, 0.125, 0.125], ["Ir", "16d", 0.5, 0.5, 0.5]], "relaxed_in": "rev-vdW-DF2", "starting_structure": "a measured one from the Crystallography Open Database", "before_relaxation": {"space_group": "Fd-3m", "origin_choice": 2, "cell": {"a": 7.605}, "sites": [["Nd", "8a", 0.125, 0.125, 0.125], ["Ir", "16d", 0.5, 0.5, 0.5]]}}, "measured": ["Measured at an unlisted temperature: a = 7.605 Å (Lawrence et al., Physical Review B 29, 568, 1984; COD 1538594). The relaxed volume is 1.7% larger."], "notes_on_the_results": {"notes": ["Relaxed NdIr₂: space group Fd-3m, 6 atoms in the primitive cell, 18.64 Å³ per atom, 15.70 g/cm³", "Neighbours: Nd has 12 Ir at 3.17 Å and 4 Nd at 3.31 Å. Ir has 6 Ir at 2.70 Å and 6 Nd at 3.17 Å [icosahedron].", "Formation energy: −0.718 eV per atom, from double hcp Nd (space group P6_3/mmc) and fcc Ir (space group Fm-3m).", "Magnetism: no moments. No lower state came from starting with parallel spins. Nd's 4f moment is left out, since its 4f electrons are held in the core.", "Band gap (rev-vdW-DF2): none, so it is a metal. The density of states at the Fermi level, averaged over about 0.1 eV, is 0.42 per eV per atom."]}, "run_times": {"this_calculation": ["VASP, rev-vdW-DF2 single point, 4 runs (6 atoms): from 23 s (6×6×6 k-mesh, light settings) to 43 s (6×6×6 k-mesh, spin-polarised, light settings) on 16 vCPUs, summing to 2.3 min.", "The learned potential PET-OMat, finite-difference Hessian to precondition DFT's relaxation (6 atoms): 10 s on 4 vCPUs (AMD EPYC).", "VASP, rev-vdW-DF2 relaxation (6 atoms, 6×6×6 k-mesh, 3 steps): 71 s on 16 vCPUs (AMD EPYC).", "VASP, rev-vdW-DF2 single point with band energies (6 atoms, 432 k-points, bands at 45 k-points): 33 s on 16 vCPUs (AMD EPYC).", "Together these used 65 vCPU-minutes."]}}